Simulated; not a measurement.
{"material": "amorphous Mg₀.₆Si₀.₄O₁.₀₂N₀.₂₅ on SiGe", "family": "amorphous insulators on silicon, germanium and other cubic channels", "design": {"channel": "SiGe", "host": "Mg", "guest": "Si", "share": 0.4, "nitrogen": 0.2}, "what": "one periodic stack of amorphous Mg₀.₆Si₀.₄O₁.₀₂N₀.₂₅ and SiGe(001), with two interfaces", "formula": "Mg39Ge44N20O77Si70", "method": "A stack is periodic, with two abrupt interfaces on SiGe(001), and has no native oxide, interlayer, hydrogen or fixed charge. The insulator has just enough extra anions to take the electrons of the faces' cut bonds. The channel is an unstrained, ordered cell of eight atoms, and not a random alloy. The insulator was melted and quenched between the faces by the learned potential PET-MAD, with every mass set to 25 u, under restraints that keep the channel whole, its back bonds free of anions, the anions apart and the film unpolarised. Then r²SCAN relaxed it for up to about eight steps at one k-point, with the channel's inner planes held, and lined up the two sides by the potentials at their atoms. The insulator's edges are medians over 6 cells of the glass alone, which PET-MAD quenched and r²SCAN relaxed. They are from PBE0 with 1/ε∞ of exact exchange, in one snapshot of PET-MAD's zero-point and 300 K vibrations. The channel's edges are HSE06's at r²SCAN's lattice, with the valence edge raised as spin–orbit coupling raises r²SCAN's. The code is our DFT code, but for the channel's lattice and spin–orbit shift and the glass's ε∞, which are VASP's.", "check_against_measurements": {"summary": "This method failed its check, against internal photoemission from one group on 12 channels and photoemission from seven groups on silicon. Between channels, a change in the insulator's conduction edge over the channel's valence edge was 0.68 eV off (root mean square), where 0.5 was allowed and predicting no change gives 0.70. A change of insulator was 0.69 eV off for electrons, against 0.64, and 0.87 for holes, against 0.92. Without silica, both were about twice as far off as predicting no change. Against internal photoemission, the conduction edges of insulators other than silica lay 0.5 eV too low on silicon, on average, and 0.5 eV too high on germanium. Barriers for holes were 0.7 eV too high on average, and Al₂O₃'s and HfO₂'s on silicon 0.9 to 2.3 eV too high. Nine of the alloy channels weren't compared, SiGe among them. The channel's gap, which the barrier for electrons subtracts, is unchecked, as are the density, the permittivity and the bonds.", "properties": {}}, "caveats": ["The potential feels no long-range field, and it sets where the ions near the interface end up, and so the interface's dipole. Melting eight pairs again in r²SCAN moved their mean barriers by up to 0.7 eV, and the standard errors leave that out.", "A stack has a gap if r²SCAN gives it over 0.3 eV at its one k-point. The others are averaged in, and the mean is unsound if they are the majority.", "By our own rule, a cell is partly crystallised if its cations' strongest Bragg peak is over half a perfect crystal's. Glassy ones have 0.15 to 0.4 of it, and some lie between.", "The hybrid's gaps of these glasses can miss those of real films by about 2 eV either way. Silica's is 9.9 eV against a measured 8.9 (Afanas'ev and Stesmans, 2000)."], "this_stack": {"electron_barrier_ev": null, "hole_barrier_ev": null, "r2scan_gap_at_one_k_point_ev": 0.136}, "mean_of_all_stacks": {"electron_barrier_ev": null, "hole_barrier_ev": null, "percent_with_a_gap": 30.0}, "partly_crystallised": false, "strongest_bragg_peak_of_the_cations": 0.149, "mean_atom_of_the_channel_faces": {"bonds_to_insulator_anions": 1.938, "bonds_to_insulator_cations": 0.312, "bonds_along_the_face": 0.0, "share_with_under_four_bonds": 0.062}, "largest_force_left_ev_angstrom": 0.096, "quench_ps": 14.1, "structure_from_learned_potential": {"lattice_angstrom": [[11.106, 0.0, 0.0], [0.0, 11.106, 0.0], [0.0, 0.0, 32.427]], "sites_fractional": [["Si", 0.0233, 0.0092, 0.444], ["Ge", 0.2433, 0.2405, 0.4276], ["Si", 0.9946, 0.4818, 0.4253], ["Ge", 0.2975, 0.7898, 0.4371], ["Si", 0.5079, 0.9952, 0.422], ["Ge", 0.7704, 0.2758, 0.4254], ["Si", 0.4869, 0.4683, 0.4192], ["Ge", 0.7889, 0.8139, 0.4289], ["Si", 0.124, 0.3709, 0.3828], ["Ge", 0.3808, 0.1229, 0.3833], ["Si", 0.1244, 0.874, 0.394], ["Ge", 0.3837, 0.6332, 0.3878], ["Si", 0.6284, 0.3724, 0.3783], ["Ge", 0.8878, 0.1113, 0.3922], ["Si", 0.6283, 0.8702, 0.382], ["Ge", 0.8766, 0.6348, 0.3905], ["Si", 0.9999, 0.2434, 0.3437], ["Ge", 0.2419, 0.9979, 0.3451], ["Si", 0.0066, 0.7516, 0.3461], ["Ge", 0.2501, 0.5062, 0.344], ["Si", 0.5024, 0.2469, 0.3404], ["Ge", 0.751, 0.0041, 0.3435], ["Si", 0.5036, 0.7486, 0.3416], ["Ge", 0.7543, 0.5096, 0.3425], ["Si", 0.1223, 0.125, 0.2997], ["Ge", 0.3778, 0.375, 0.2997], ["Si", 0.1223, 0.625, 0.2997], ["Ge", 0.3778, 0.875, 0.2997], ["Si", 0.6223, 0.125, 0.2997], ["Ge", 0.8778, 0.375, 0.2997], ["Si", 0.6223, 0.625, 0.2997], ["Ge", 0.8778, 0.875, 0.2997], ["Si", 0.0027, 0.0, 0.2569], ["Ge", 0.2472, 0.25, 0.2569], ["Si", 0.0027, 0.5, 0.2569], ["Ge", 0.2472, 0.75, 0.2569], ["Si", 0.5027, 0.0, 0.2569], ["Ge", 0.7472, 0.25, 0.2569], ["Si", 0.5027, 0.5, 0.2569], ["Ge", 0.7472, 0.75, 0.2569], ["Si", 0.1223, 0.375, 0.2141], ["Ge", 0.3778, 0.125, 0.2141], ["Si", 0.1223, 0.875, 0.2141], ["Ge", 0.3778, 0.625, 0.2141], ["Si", 0.6223, 0.375, 0.2141], ["Ge", 0.8778, 0.125, 0.2141], ["Si", 0.6223, 0.875, 0.2141], ["Ge", 0.8778, 0.625, 0.2141], ["Si", 0.0027, 0.25, 0.1712], ["Ge", 0.2472, 0.0, 0.1712], ["Si", 0.0027, 0.75, 0.1712], ["Ge", 0.2472, 0.5, 0.1712], ["Si", 0.5027, 0.25, 0.1712], ["Ge", 0.7472, 0.0, 0.1712], ["Si", 0.5027, 0.75, 0.1712], ["Ge", 0.7472, 0.5, 0.1712], ["Si", 0.1223, 0.125, 0.1284], ["Ge", 0.3778, 0.375, 0.1284], ["Si", 0.1223, 0.625, 0.1284], ["Ge", 0.3778, 0.875, 0.1284], ["Si", 0.6223, 0.125, 0.1284], ["Ge", 0.8778, 0.375, 0.1284], ["Si", 0.6223, 0.625, 0.1284], ["Ge", 0.8778, 0.875, 0.1284], ["Si", 0.0013, 0.0067, 0.0867], ["Ge", 0.2511, 0.2519, 0.0797], ["Si", 0.0008, 0.5011, 0.0854], ["Ge", 0.2465, 0.7489, 0.0879], ["Si", 0.506, 0.0005, 0.0837], ["Ge", 0.7566, 0.2391, 0.0852], ["Si", 0.4991, 0.5003, 0.0854], ["Ge", 0.7438, 0.7487, 0.0859], ["Si", 0.1167, 0.3888, 0.0385], ["Ge", 0.3948, 0.125, 0.0356], ["Si", 0.1204, 0.8772, 0.0488], ["Ge", 0.3679, 0.6247, 0.0442], ["Si", 0.6217, 0.3646, 0.0481], ["Ge", 0.8882, 0.1201, 0.0375], ["Si", 0.6256, 0.8705, 0.0412], ["Ge", 0.8793, 0.6326, 0.0434], ["Si", 0.9834, 0.2811, 0.9934], ["Ge", 0.2572, 0.9779, 0.0018], ["Si", 0.9994, 0.7642, 0.0028], ["Ge", 0.2023, 0.5574, 0.9953], ["Si", 0.5374, 0.2495, 0.9926], ["Ge", 0.7853, 0.9554, 0.9974], ["Si", 0.4732, 0.7642, 0.0021], ["Ge", 0.7597, 0.4784, 0.0072], ["O", 0.9762, 0.6812, 0.5284], ["O", 0.2965, 0.1949, 0.9098], ["O", 0.137, 0.0953, 0.6191], ["Mg", 0.3762, 0.4004, 0.4932], ["O", 0.8942, 0.3811, 0.4431], ["Mg", 0.9692, 0.3803, 0.5015], ["O", 0.4102, 0.5177, 0.8212], ["Si", 0.7432, 0.129, 0.5863], ["O", 0.3705, 0.8632, 0.9879], ["Mg", 0.2935, 0.7628, 0.7916], ["Mg", 0.885, 0.0527, 0.7291], ["O", 0.5151, 0.5262, 0.6751], ["O", 0.4434, 0.339, 0.972], ["Mg", 0.2915, 0.0535, 0.7571], ["O", 0.3285, 0.5455, 0.5224], ["Mg", 0.044, 0.5864, 0.7325], ["O", 0.2384, 0.2014, 0.7251], ["N", 0.3981, 0.9719, 0.6245], ["O", 0.4144, 0.2192, 0.5901], ["Si", 0.3679, 0.6889, 0.5255], ["O", 0.5088, 0.7248, 0.52], ["O", 0.0258, 0.0592, 0.787], ["O", 0.4318, 0.265, 0.6654], ["Si", 0.392, 0.936, 0.6743], ["O", 0.9841, 0.4826, 0.7766], ["O", 0.1134, 0.0628, 0.8805], ["O", 0.6743, 0.4586, 0.9556], ["O", 0.5932, 0.012, 0.9188], ["O", 0.7325, 0.7785, 0.4823], ["Mg", 0.1732, 0.1132, 0.6801], ["Mg", 0.1023, 0.9543, 0.8311], ["N", 0.1482, 0.4378, 0.7095], ["O", 0.96, 0.9668, 0.4886], ["Si", 0.6253, 0.3939, 0.4959], ["O", 0.069, 0.8195, 0.8882], ["Mg", 0.8687, 0.5035, 0.6619], ["Mg", 0.4935, 0.4926, 0.9524], ["N", 0.5625, 0.4944, 0.4631], ["Si", 0.4125, 0.5215, 0.7709], ["O", 0.0129, 0.4203, 0.6386], ["O", 0.9686, 0.2585, 0.8362], ["O", 0.7561, 0.0865, 0.5381], ["Mg", 0.7602, 0.4172, 0.5765], ["Si", 0.3791, 0.3308, 0.6254], ["O", 0.6814, 0.0404, 0.6194], ["Mg", 0.527, 0.6714, 0.713], ["O", 0.0427, 0.5809, 0.8641], ["O", 0.5468, 0.4909, 0.7536], ["N", 0.1777, 0.9889, 0.9526], ["N", 0.267, 0.7623, 0.4931], ["N", 0.9115, 0.2372, 0.7528], ["O", 0.5163, 0.8081, 0.8878], ["Si", 0.7502, 0.3326, 0.9447], ["Si", 0.8882, 0.3885, 0.756], ["N", 0.5191, 0.3065, 0.5199], ["Si", 0.0034, 0.0447, 0.631], ["Mg", 0.5991, 0.1286, 0.5045], ["O", 0.9811, 0.9007, 0.626], ["Si", 0.5764, 0.0887, 0.7314], ["Mg", 0.5223, 0.1075, 0.6366], ["Si", 0.5054, 0.4791, 0.8569], ["O", 0.7599, 0.8231, 0.5666], ["O", 0.6224, 0.2122, 0.8182], ["O", 0.5974, 0.0798, 0.4477], ["Mg", 0.6361, 0.633, 0.4939], ["O", 0.2777, 0.9802, 0.7009], ["O", 0.7097, 0.0523, 0.7457], ["O", 0.5152, 0.0122, 0.6939], ["N", 0.218, 0.3807, 0.8684], ["Mg", 0.4403, 0.7955, 0.6113], ["O", 0.7562, 0.7933, 0.6594], ["Mg", 0.7225, 0.2288, 0.7672], ["Mg", 0.0552, 0.8561, 0.7564], ["O", 0.2187, 0.6931, 0.8381], ["Si", 0.3318, 0.2841, 0.8675], ["Si", 0.0765, 0.7166, 0.8499], ["O", 0.992, 0.0819, 0.6792], ["N", 0.1093, 0.6848, 0.9789], ["N", 0.4832, 0.4276, 0.6008], ["Mg", 0.2728, 0.5545, 0.5899], ["Si", 0.0109, 0.2048, 0.7911], ["Si", 0.2103, 0.3356, 0.7419], ["Si", 0.1458, 0.4563, 0.6579], ["O", 0.1805, 0.6034, 0.6487], ["O", 0.6931, 0.4883, 0.5271], ["O", 0.5069, 0.997, 0.5306], ["Mg", 0.7097, 0.5367, 0.7601], ["O", 0.6411, 0.4892, 0.8457], ["Si", 0.2352, 0.0576, 0.9098], ["Mg", 0.9312, 0.0981, 0.531], ["Si", 0.5047, 0.129, 0.8174], ["N", 0.6711, 0.2621, 0.5889], ["N", 0.1259, 0.1189, 0.4548], ["Si", 0.4962, 0.9521, 0.8872], ["Mg", 0.9526, 0.2052, 0.8939], ["O", 0.4729, 0.5671, 0.8959], ["Mg", 0.8, 0.9098, 0.6183], ["Mg", 0.2919, 0.0691, 0.5873], ["Mg", 0.9875, 0.9495, 0.9244], ["O", 0.4735, 0.0782, 0.7696], ["O", 0.3723, 0.3844, 0.4316], ["O", 0.1209, 0.7406, 0.7172], ["O", 0.4644, 0.3483, 0.8764], ["Mg", 0.1954, 0.3364, 0.9306], ["O", 0.5936, 0.2315, 0.7243], ["O", 0.5264, 0.0043, 0.842], ["N", 0.2393, 0.3832, 0.6226], ["N", 0.5156, 0.679, 0.9626], ["O", 0.7726, 0.3915, 0.7884], ["O", 0.0616, 0.5092, 0.469], ["O", 0.8893, 0.8687, 0.7263], ["Mg", 0.4976, 0.3695, 0.71], ["O", 0.3297, 0.7174, 0.5738], ["O", 0.8216, 0.4478, 0.7165], ["N", 0.9119, 0.8624, 0.9762], ["O", 0.2521, 0.4921, 0.9484], ["O", 0.702, 0.6956, 0.7311], ["O", 0.9247, 0.6397, 0.6084], ["O", 0.9141, 0.6538, 0.693], ["N", 0.6616, 0.2089, 0.9599], ["Mg", 0.1411, 0.6243, 0.5058], ["N", 0.3722, 0.653, 0.7506], ["Mg", 0.2738, 0.6829, 0.6987], ["O", 0.9178, 0.451, 0.556], ["Mg", 0.0698, 0.4257, 0.832], ["O", 0.5628, 0.6685, 0.6107], ["Mg", 0.7313, 0.3444, 0.8447], ["O", 0.2556, 0.2746, 0.4844], ["O", 0.8027, 0.3142, 0.8993], ["Mg", 0.1866, 0.7998, 0.9355], ["O", 0.3733, 0.1872, 0.8307], ["Si", 0.9793, 0.5849, 0.5661], ["Si", 0.4535, 0.7042, 0.9159], ["N", 0.0493, 0.2377, 0.531], ["O", 0.8962, 0.1071, 0.5988], ["O", 0.843, 0.0702, 0.9157], ["O", 0.1338, 0.2966, 0.7844], ["O", 0.24, 0.0699, 0.5297], ["O", 0.3533, 0.9777, 0.895], ["N", 0.3996, 0.9152, 0.4453], ["Si", 0.5663, 0.5324, 0.6287], ["Mg", 0.6199, 0.8668, 0.5297], ["O", 0.4146, 0.7883, 0.6773], ["O", 0.2223, 0.9204, 0.7869], ["O", 0.7162, 0.5103, 0.6258], ["Mg", 0.8748, 0.8179, 0.518], ["Mg", 0.0337, 0.7354, 0.6547], ["Si", 0.5325, 0.3039, 0.5711], ["Mg", 0.2371, 0.5636, 0.8843], ["Si", 0.1628, 0.1714, 0.5041], ["Mg", 0.3562, 0.9535, 0.5044], ["O", 0.3111, 0.7111, 0.9132], ["O", 0.344, 0.394, 0.7548], ["O", 0.7162, 0.2856, 0.4783], ["O", 0.0465, 0.2525, 0.9486], ["Mg", 0.0765, 0.3516, 0.5835], ["O", 0.0172, 0.7933, 0.8119], ["Si", 0.7131, 0.0687, 0.9408], ["N", 0.859, 0.3648, 0.9818], ["Mg", 0.7431, 0.6896, 0.6081], ["Si", 0.8121, 0.7595, 0.7047], ["O", 0.118, 0.5374, 0.5631]]}, "structure_after_r2scan": {"lattice_angstrom": [[11.106, 0.0, 0.0], [0.0, 11.106, 0.0], [0.0, 0.0, 32.427]], "sites_fractional": [["Si", 0.0217, 0.0107, 0.4432], ["Ge", 0.2353, 0.2394, 0.4279], ["Si", 0.9924, 0.483, 0.4246], ["Ge", 0.2953, 0.7909, 0.4368], ["Si", 0.5076, 0.9963, 0.4217], ["Ge", 0.7684, 0.279, 0.4249], ["Si", 0.4851, 0.4677, 0.4192], ["Ge", 0.7929, 0.8188, 0.4301], ["Si", 0.1226, 0.3729, 0.3823], ["Ge", 0.3751, 0.1272, 0.383], ["Si", 0.1231, 0.8753, 0.3934], ["Ge", 0.3839, 0.6332, 0.3876], ["Si", 0.6269, 0.3739, 0.3776], ["Ge", 0.8852, 0.1136, 0.3923], ["Si", 0.63, 0.868, 0.3821], ["Ge", 0.8736, 0.636, 0.39], ["Si", 0.9993, 0.2438, 0.3437], ["Ge", 0.2412, 0.9968, 0.3448], ["Si", 0.0055, 0.7513, 0.3456], ["Ge", 0.2508, 0.5057, 0.3438], ["Si", 0.5019, 0.2466, 0.3404], ["Ge", 0.7506, 0.0035, 0.3435], ["Si", 0.5029, 0.7505, 0.342], ["Ge", 0.755, 0.509, 0.3425], ["Si", 0.1223, 0.125, 0.2997], ["Ge", 0.3778, 0.375, 0.2997], ["Si", 0.1223, 0.625, 0.2997], ["Ge", 0.3778, 0.875, 0.2997], ["Si", 0.6223, 0.125, 0.2997], ["Ge", 0.8778, 0.375, 0.2997], ["Si", 0.6223, 0.625, 0.2997], ["Ge", 0.8778, 0.875, 0.2997], ["Si", 0.0027, 0.0, 0.2569], ["Ge", 0.2472, 0.25, 0.2569], ["Si", 0.0027, 0.5, 0.2569], ["Ge", 0.2472, 0.75, 0.2569], ["Si", 0.5027, 0.0, 0.2569], ["Ge", 0.7472, 0.25, 0.2569], ["Si", 0.5027, 0.5, 0.2569], ["Ge", 0.7472, 0.75, 0.2569], ["Si", 0.1223, 0.375, 0.2141], ["Ge", 0.3778, 0.125, 0.2141], ["Si", 0.1223, 0.875, 0.2141], ["Ge", 0.3778, 0.625, 0.2141], ["Si", 0.6223, 0.375, 0.2141], ["Ge", 0.8778, 0.125, 0.2141], ["Si", 0.6223, 0.875, 0.2141], ["Ge", 0.8778, 0.625, 0.2141], ["Si", 0.0027, 0.25, 0.1712], ["Ge", 0.2472, 0.0, 0.1712], ["Si", 0.0027, 0.75, 0.1712], ["Ge", 0.2472, 0.5, 0.1712], ["Si", 0.5027, 0.25, 0.1712], ["Ge", 0.7472, 0.0, 0.1712], ["Si", 0.5027, 0.75, 0.1712], ["Ge", 0.7472, 0.5, 0.1712], ["Si", 0.1223, 0.125, 0.1284], ["Ge", 0.3778, 0.375, 0.1284], ["Si", 0.1223, 0.625, 0.1284], ["Ge", 0.3778, 0.875, 0.1284], ["Si", 0.6223, 0.125, 0.1284], ["Ge", 0.8778, 0.375, 0.1284], ["Si", 0.6223, 0.625, 0.1284], ["Ge", 0.8778, 0.875, 0.1284], ["Si", 0.9996, 0.0064, 0.0866], ["Ge", 0.2509, 0.2532, 0.08], ["Si", 0.0003, 0.5011, 0.0854], ["Ge", 0.2471, 0.747, 0.088], ["Si", 0.504, 0.0021, 0.0835], ["Ge", 0.755, 0.2415, 0.0857], ["Si", 0.4982, 0.5002, 0.0856], ["Ge", 0.7416, 0.75, 0.0866], ["Si", 0.1159, 0.3869, 0.0387], ["Ge", 0.3925, 0.1287, 0.035], ["Si", 0.1241, 0.8793, 0.0498], ["Ge", 0.3693, 0.625, 0.0432], ["Si", 0.6198, 0.3651, 0.0481], ["Ge", 0.8861, 0.1227, 0.0382], ["Si", 0.6243, 0.8714, 0.0421], ["Ge", 0.8748, 0.6315, 0.0444], ["Si", 0.9815, 0.2783, 0.9935], ["Ge", 0.2571, 0.9787, 0.0017], ["Si", 0.9941, 0.7657, 0.0049], ["Ge", 0.1979, 0.5565, 0.9959], ["Si", 0.534, 0.2551, 0.9922], ["Ge", 0.781, 0.9593, 0.9987], ["Si", 0.474, 0.7674, 0.0019], ["Ge", 0.7605, 0.4756, 0.0076], ["O", 0.9739, 0.6821, 0.5276], ["O", 0.2891, 0.1952, 0.9098], ["O", 0.1314, 0.0985, 0.6185], ["Mg", 0.3735, 0.4004, 0.4926], ["O", 0.8918, 0.383, 0.4419], ["Mg", 0.9672, 0.3827, 0.501], ["O", 0.4072, 0.5194, 0.821], ["Si", 0.7393, 0.1314, 0.5858], ["O", 0.3723, 0.8669, 0.9885], ["Mg", 0.287, 0.7606, 0.7926], ["Mg", 0.8799, 0.0524, 0.7295], ["O", 0.5081, 0.5269, 0.6741], ["O", 0.443, 0.348, 0.9717], ["Mg", 0.2859, 0.0522, 0.7566], ["O", 0.3249, 0.5469, 0.5204], ["Mg", 0.0388, 0.5847, 0.7321], ["O", 0.2356, 0.2012, 0.7242], ["N", 0.3926, 0.9739, 0.6242], ["O", 0.4097, 0.2222, 0.5887], ["Si", 0.3654, 0.6889, 0.5247], ["O", 0.5057, 0.7252, 0.5183], ["O", 0.0211, 0.0578, 0.7855], ["O", 0.429, 0.2664, 0.6641], ["Si", 0.3864, 0.9365, 0.6739], ["O", 0.9788, 0.4817, 0.7763], ["O", 0.1075, 0.0594, 0.8808], ["O", 0.6775, 0.461, 0.9555], ["O", 0.5867, 0.0103, 0.9197], ["O", 0.7319, 0.7793, 0.4824], ["Mg", 0.1687, 0.1121, 0.6798], ["Mg", 0.0976, 0.9552, 0.8303], ["N", 0.144, 0.4375, 0.7089], ["O", 0.9615, 0.971, 0.4884], ["Si", 0.6236, 0.3944, 0.4955], ["O", 0.0595, 0.8147, 0.8901], ["Mg", 0.863, 0.5024, 0.6621], ["Mg", 0.5027, 0.4991, 0.9526], ["N", 0.5639, 0.4947, 0.4621], ["Si", 0.4069, 0.5215, 0.7706], ["O", 0.0086, 0.4224, 0.638], ["O", 0.9647, 0.2546, 0.8356], ["O", 0.7532, 0.0875, 0.5378], ["Mg", 0.7584, 0.4181, 0.5766], ["Si", 0.3755, 0.3329, 0.6244], ["O", 0.6764, 0.0424, 0.6186], ["Mg", 0.5204, 0.6708, 0.7132], ["O", 0.0316, 0.5795, 0.8636], ["O", 0.5411, 0.4913, 0.753], ["N", 0.1753, 0.9876, 0.953], ["N", 0.2647, 0.7646, 0.4925], ["N", 0.9048, 0.2371, 0.7525], ["O", 0.508, 0.8081, 0.8863], ["Si", 0.7489, 0.3326, 0.9446], ["Si", 0.8816, 0.3881, 0.7561], ["N", 0.5166, 0.307, 0.5188], ["Si", 0.9979, 0.048, 0.6307], ["Mg", 0.5984, 0.1299, 0.5038], ["O", 0.9752, 0.9044, 0.6248], ["Si", 0.5705, 0.0884, 0.7315], ["Mg", 0.517, 0.109, 0.6367], ["Si", 0.499, 0.4794, 0.8573], ["O", 0.7558, 0.8237, 0.5666], ["O", 0.6145, 0.2142, 0.8178], ["O", 0.5951, 0.0843, 0.4462], ["Mg", 0.6352, 0.6329, 0.4939], ["O", 0.2711, 0.978, 0.7005], ["O", 0.7037, 0.0514, 0.7456], ["O", 0.509, 0.0126, 0.6939], ["N", 0.2109, 0.3811, 0.8679], ["Mg", 0.4352, 0.7961, 0.6117], ["O", 0.7519, 0.7939, 0.6591], ["Mg", 0.7167, 0.2287, 0.767], ["Mg", 0.0485, 0.8551, 0.7562], ["O", 0.2108, 0.6924, 0.8395], ["Si", 0.3245, 0.2845, 0.8671], ["Si", 0.0676, 0.7155, 0.8507], ["O", 0.9869, 0.0825, 0.6791], ["N", 0.108, 0.6899, 0.9824], ["N", 0.4797, 0.4299, 0.5996], ["Mg", 0.2674, 0.558, 0.5911], ["Si", 0.0056, 0.2037, 0.79], ["Si", 0.2057, 0.3349, 0.7413], ["Si", 0.1419, 0.4566, 0.6575], ["O", 0.1768, 0.6039, 0.6482], ["O", 0.6911, 0.4877, 0.527], ["O", 0.5058, 0.997, 0.528], ["Mg", 0.7042, 0.5379, 0.76], ["O", 0.6359, 0.4901, 0.8477], ["Si", 0.2299, 0.0574, 0.91], ["Mg", 0.9282, 0.1008, 0.5312], ["Si", 0.4978, 0.1297, 0.8173], ["N", 0.667, 0.2639, 0.5879], ["N", 0.1272, 0.119, 0.4538], ["Si", 0.4908, 0.9526, 0.887], ["Mg", 0.9468, 0.2017, 0.893], ["O", 0.4646, 0.5668, 0.8964], ["Mg", 0.7938, 0.9113, 0.6184], ["Mg", 0.2866, 0.0721, 0.5872], ["Mg", 0.9813, 0.9489, 0.9242], ["O", 0.4676, 0.0779, 0.7696], ["O", 0.3719, 0.3822, 0.4307], ["O", 0.1134, 0.7405, 0.7167], ["O", 0.4573, 0.3479, 0.876], ["Mg", 0.1849, 0.3361, 0.9295], ["O", 0.5876, 0.231, 0.724], ["O", 0.523, 0.0065, 0.8424], ["N", 0.2348, 0.3837, 0.6219], ["N", 0.5151, 0.6838, 0.9617], ["O", 0.7665, 0.392, 0.7886], ["O", 0.0604, 0.5101, 0.4681], ["O", 0.8838, 0.8682, 0.726], ["Mg", 0.4925, 0.3697, 0.7094], ["O", 0.3275, 0.7178, 0.5728], ["O", 0.8153, 0.4471, 0.7164], ["N", 0.9107, 0.8685, 0.9788], ["O", 0.232, 0.4931, 0.9477], ["O", 0.6959, 0.6963, 0.7308], ["O", 0.9212, 0.6422, 0.6076], ["O", 0.9074, 0.6531, 0.6926], ["N", 0.6563, 0.2111, 0.9593], ["Mg", 0.1395, 0.6248, 0.5056], ["N", 0.3645, 0.6525, 0.7505], ["Mg", 0.2674, 0.6848, 0.6988], ["O", 0.9159, 0.4525, 0.5554], ["Mg", 0.0621, 0.4248, 0.8316], ["O", 0.5592, 0.6704, 0.6101], ["Mg", 0.724, 0.3448, 0.8449], ["O", 0.2521, 0.2762, 0.4839], ["O", 0.7998, 0.3132, 0.8991], ["Mg", 0.1795, 0.7996, 0.9362], ["O", 0.3659, 0.1861, 0.8307], ["Si", 0.9769, 0.5867, 0.5657], ["Si", 0.4479, 0.7053, 0.9157], ["N", 0.0466, 0.2393, 0.5299], ["O", 0.8918, 0.113, 0.5988], ["O", 0.8359, 0.069, 0.9155], ["O", 0.128, 0.2948, 0.7834], ["O", 0.2377, 0.0703, 0.529], ["O", 0.3482, 0.9792, 0.8947], ["N", 0.3963, 0.9177, 0.4435], ["Si", 0.5616, 0.5341, 0.6281], ["Mg", 0.6172, 0.8665, 0.5296], ["O", 0.4093, 0.7887, 0.6768], ["O", 0.2189, 0.9194, 0.7871], ["O", 0.7114, 0.5107, 0.6256], ["Mg", 0.8722, 0.8192, 0.5191], ["Mg", 0.0272, 0.7373, 0.655], ["Si", 0.5286, 0.306, 0.5702], ["Mg", 0.2308, 0.5628, 0.8849], ["Si", 0.1604, 0.1721, 0.504], ["Mg", 0.3533, 0.9524, 0.5041], ["O", 0.3052, 0.7109, 0.9149], ["O", 0.3383, 0.3937, 0.7551], ["O", 0.7155, 0.2863, 0.4778], ["O", 0.0404, 0.2464, 0.9484], ["Mg", 0.0724, 0.3531, 0.5834], ["O", 0.0123, 0.7951, 0.8127], ["Si", 0.707, 0.0691, 0.9412], ["N", 0.8574, 0.3617, 0.9822], ["Mg", 0.7399, 0.6902, 0.6081], ["Si", 0.8062, 0.7594, 0.7046], ["O", 0.1158, 0.5395, 0.5627]]}, "definitions": "The barrier for holes is the channel's valence edge less the insulator's, and that for electrons is the insulator's conduction edge less the channel's. By our own rule, the glass's valence edge passes over one filled level for every 20 anions, which in oxides usually puts it 0.2 to 0.7 eV under the highest, and with nitrogen can put it further. Its conduction edge passes over up to as many empty levels that are spread over fewer than ten atoms.", "notes_on_the_results": {"why_null": "Most of this design's stacks have no gap, so charge can cross their interfaces and pin the line-up. The mean barriers are left null, as are those of each stack with no gap."}, "run_times": ["r²SCAN and HSE06 on the channel's crystal in our DFT code (8 atoms): 40 s on 16 vCPUs (AMD EPYC).", "melt, quench and vibrations of the glass with PET-MAD, 6 runs (125 atoms): 2,626 to 3,524 s each on 4 vCPUs (AMD EPYC).", "r²SCAN relaxation of the glass in our DFT code, 6 runs (125 atoms): 134 to 455 s each on 16 vCPUs (AMD EPYC, Intel Xeon).", "levels of the glass in our DFT code, once with HSE06 and twice with dielectric-dependent PBE0, 6 runs (125 atoms): 234 to 472 s each on 16 vCPUs (AMD EPYC, Intel Xeon).", "melt and quench of the insulator on the channel with PET-MAD, 10 runs (250 atoms): 728 to 2,242 s each on 16 vCPUs (AMD EPYC, Intel Xeon).", "r²SCAN relaxation of the stack in our DFT code, 10 runs (250 atoms): 148 to 385 s each on 16 vCPUs (AMD EPYC, Intel Xeon)."]}